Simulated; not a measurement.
{"material": "amorphous Si₉₀Y₁₀ oxynitride with 48% N", "nominal_atomic_percent": {"N": 29.34, "O": 31.79, "Si": 34.98, "Y": 3.89}, "how_its_cells_were_made": "The learned potential PET-MAD-S 1.6 cooled 6 melts of about 102 atoms (starting temperature 3300 to 4100 K) at 74 to 90 K/ps, with its pressure corrected to DFT's, to 45% of their starting temperature, and then to 300 K in a few ps. VASP, in r²SCAN+rVV10 without spin, then relaxed each glass's atoms and volume at 0 K. Springs kept the hot anions from pairing. So fast a quench leaves more disorder than a real glass has, and the composition may really crystallise or unmix.", "cell": "Number 5 of 6. One cell's values scatter about the glass's.", "atoms_in_the_cell": {"N": 30, "O": 33, "Si": 36, "Y": 4}, "structure": {"method": "A learned potential's quench, last relaxed in r²SCAN+rVV10 by our DFT code.", "cubic_cell_side_angstrom": 10.992, "positions_angstrom": {"N": [[3.38, 8.51, 2.89], [8.64, 9.32, 1.65], [3.59, 9.32, 0.18], [3.92, 4.88, 4.37], [9.7, 5.81, 10.64], [7.68, 2.78, 4.38], [7.7, 1.53, 1.9], [6.28, 10.26, 0.5], [10.31, 3.11, 5.53], [5.28, 7.14, 4.7], [2.6, 8.43, 8.7], [4.42, 6.74, 10.25], [3.59, 2.91, 2.6], [5.78, 3.09, 8.9], [10.23, 0.37, 1.18], [10.66, 8.59, 10.67], [9.58, 10.36, 7.02], [4.94, 8.9, 6.8], [1.36, 3.72, 3.77], [1.36, 1.9, 1.21], [2.65, 2.67, 9.66], [5.25, 4.95, 6.83], [5.9, 7.74, 1.74], [5.64, 1.53, 3.75], [1.78, 4.29, 1.02], [1.19, 5.69, 5.3], [9.73, 4.92, 3.87], [4.19, 5.54, 1.63], [3.78, 2.4, 7.5], [1.81, 6.95, 0.18]], "O": [[9.22, 10.54, 9.83], [9.07, 10.18, 4.33], [5.28, 1.67, 1.13], [10.67, 6.74, 1.92], [6.83, 7.41, 8.13], [7.71, 7.81, 10.85], [9.42, 3.14, 0.67], [8.41, 3.83, 9.39], [3.67, 0.1, 2.36], [0.96, 0.69, 3.59], [1.52, 10.1, 1.5], [8.2, 5.96, 1.89], [7.43, 8.74, 5.89], [6.12, 3.98, 2.59], [2.1, 9.0, 6.14], [0.19, 3.49, 9.91], [1.94, 4.43, 7.58], [4.58, 0.63, 9.76], [5.25, 9.11, 9.34], [0.58, 6.77, 7.69], [8.99, 7.57, 3.75], [7.18, 10.14, 8.19], [7.27, 1.53, 10.39], [1.16, 1.79, 7.31], [5.76, 9.38, 3.95], [0.01, 9.08, 3.24], [3.21, 6.67, 6.59], [6.64, 5.57, 0.05], [6.13, 2.36, 6.41], [2.03, 6.16, 2.88], [8.28, 1.53, 8.16], [9.89, 2.32, 3.03], [7.28, 0.28, 5.7]], "Si": [[4.87, 10.15, 10.46], [0.78, 0.47, 1.99], [7.42, 2.52, 9.15], [0.02, 7.07, 0.33], [5.28, 6.46, 0.69], [8.38, 10.09, 5.8], [3.11, 7.87, 10.24], [1.66, 5.87, 6.95], [6.65, 1.62, 5.13], [4.45, 1.46, 2.55], [1.92, 3.09, 2.29], [5.89, 8.6, 5.39], [2.28, 5.08, 4.1], [9.73, 4.09, 10.38], [4.55, 4.33, 2.8], [9.41, 9.06, 3.19], [3.06, 9.71, 1.74], [9.35, 1.8, 1.59], [6.18, 8.87, 8.07], [6.66, 0.92, 0.73], [9.24, 3.26, 4.22], [9.42, 6.25, 2.89], [9.74, 9.9, 0.31], [1.49, 3.04, 10.86], [7.1, 8.82, 1.04], [4.99, 8.11, 3.18], [6.81, 2.54, 2.95], [4.59, 5.86, 5.6], [8.6, 10.92, 8.36], [2.48, 5.8, 1.28], [2.19, 2.83, 7.94], [8.15, 6.29, 0.31], [5.17, 3.32, 7.21], [4.24, 2.1, 9.18], [3.26, 8.45, 7.14], [0.11, 4.39, 4.78]], "Y": [[5.9, 5.72, 8.88], [0.14, 1.04, 5.6], [1.59, 8.12, 4.13], [0.33, 8.74, 8.41]]}}, "density": {"method": "The volume that VASP's r²SCAN+rVV10 gave after the learned potential's quench.", "known_error": "It was 4% from the measured density (root mean square) in 45 oxide glasses and dense films.", "g_per_cm3": 2.89}, "thermal_conductivity": {"method": "Calculated by the harmonic theory of Allen and Feldman, in r²SCAN+rVV10 without spin, by our plane-wave PAW DFT code. That relaxed the cell's atoms again at its volume, to 0.003 eV/Å, and found its force constants by perturbation theory, at 500 eV and Γ. They were interpolated to 4×4×4 wavevectors, with the long-ranged forces of the Born charges. A mode's diffusivity sums its couplings to the others by the heat flux, and we gave that sum's delta function a Gaussian's standard deviation of 1.6 meV, which is four spacings of the lower half of the modes. The modes have Bose–Einstein statistics, and the structure is frozen at every temperature. Anharmonicity, the long free paths of sound waves, any electrons' heat and a film's interfaces are left out.", "known_error": "It usually reads low, and it failed its check on films. For about 55 bulk oxide glasses at room temperature, it gave a median 0.8 of the measured value, and 0.65 to 1.1 for eight in ten. About a quarter of those were measured as diffusivities, which we multiplied by our own heat capacities. For 19 oxide and nitride films the median was 0.8 too, but that range was 0.5 to 1.6, and it predicted the changes between one laboratory's films no better than assuming none. In–Zn and In–Ga–Zn oxides read 0.45 to 0.75, and no oxide of Hf or Zr could be checked. Other temperatures are nearly unchecked, and the cold values can be much lower still, as Si₃N₄'s was at 100 K.", "at_300_k_w_per_m_k": 0.992, "along_x_y_and_z_at_300_k_w_per_m_k": [1.01, 0.959, 1.01], "by_temperature_w_per_m_k": {"100 K": 0.406, "150 K": 0.618, "200 K": 0.779, "250 K": 0.9, "300 K": 0.992, "400 K": 1.12, "500 K": 1.2, "600 K": 1.25}}, "dielectric_response": {"method": "Perturbation theory in r²SCAN+rVV10 by our DFT code, on a shifted 2×2×2 mesh, with the ions' part from the harmonic modes at Γ. One soft mode can dominate that part in a cell.", "known_error": "These weren't themselves checked against measurements. In 356 oxide cells both constants were a median 2% above those of a method in VASP, whose static constant erred by about 25% against measured oxides. That one was 1.6 to 1.8 times too high for five of nine films with much La or Zr, and only 0.4 to 0.6 of the four highest measured constants, those of Nb₂O₅, SrTa₂O₆, LaLuO₃ and a bismuth borate.", "electronic_dielectric_constant": 3.13, "static_dielectric_constant": 7.21, "mean_born_charges_e": {"N": -2.23, "O": -1.92, "Si": 3.22, "Y": 3.5}}, "run_times": ["r²SCAN+rVV10 relaxation, perturbation theory with a field and Allen–Feldman sums in our DFT code (103 atoms): 515 s on 16 vCPUs (AMD EPYC)."]}